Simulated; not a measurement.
{"formula": "Mg2MnN3", "space_group": "Cmc2_1", "property": "electronic permittivity and Born charges", "method": {"name": "HSE06 perturbation theory, with the ions held, on the structure from r²SCAN, in its magnetic order and averaged over that order's domains", "program": "dft", "known_error": "In our tests of HSE06 on 15 magnetic insulators, beside four in which it gave no value or didn't finish, the electronic permittivity was typically 6% from the measured one, and no crystal's mean error was much over 10%, except in two compounds of Eu, whose values were 20 and 51% too high."}, "notes": ["The indices and the reflectance, at normal incidence, hold well below the gap and above the vibrations, and the polarisability is by Clausius and Mossotti's relation. A single permittivity is a mean over directions, and the single index and the reflectance follow from the mean electronic permittivity. The principal indices are listed lowest first, and the birefringence is their spread.", "Tensors have x along a and y in the plane of a and b, and a Born tensor is that of the atom at its site's listed position, with a row for each direction of the field. An element's sites are numbered in the structure's order.", "The structure's stability wasn't tested in HSE06.", "The remaining notes are on the crystal's structure and ground state.", "r²SCAN can choose the wrong magnetic order, or give one to a crystal that really has none."], "caution": "Some of these results are doubtful; see the notes after them.", "values": {"electronic_permittivity": 6.41, "refractive_index": 2.53, "principal_refractive_indices": [2.438, 2.528, 2.627], "birefringence": 0.189, "reflectance_below_the_gap": 0.188, "electronic_polarisability_Å3_per_formula_unit": 10.8, "electronic_permittivity_tensor": [[6.39, 0, 0], [0, 5.94, 0], [0, 0, 6.9]], "born_charges_e": [{"site": "Mg", "mean": 2.16, "tensor": [[2.3, 0.68, 0.21], [-0.48, 2.13, -0.17], [-0.2, 0.18, 2.06]]}, {"site": "Mn", "mean": 3.49, "tensor": [[4.13, 0, 0], [0, 3.0, -0.62], [0, 1.15, 3.33]]}, {"site": "N1", "mean": -2.28, "tensor": [[-1.08, 0, 0], [0, -2.51, 0.44], [0, 0.9, -3.27]]}, {"site": "N2", "mean": -2.77, "tensor": [[-3.83, 0.89, -0.47], [1.59, -2.37, 0.34], [-0.25, -0.05, -2.09]]}]}, "structure": {"cell": {"a": 9.894, "b": 5.77, "c": 4.913}, "sites": [["Mg", "8b", 0.1635, 0.1692, 0], ["Mn", "4a", 0, 0.3344, 0.4911], ["N", "4a", 0, 0.372, 0.1222], ["N", "8b", 0.1478, 0.1852, 0.5686]], "relaxed_in": "r²SCAN", "starting_structure": "a calculated one from the Materials Project"}, "ground_state": {"method": "r²SCAN", "program": "dft", "energy_above_hull_meV_per_atom": 110, "magnetic_order": "antiferromagnetic", "kind_of_order_is_decided_in_this_method": false}, "notes_on_the_results": {"notes": ["Where the gap without exact exchange is narrow or closed, as it is here, HSE06's electronic permittivity can be far off.", "The remaining notes are on the crystal's structure and ground state.", "The magnetic order is undecided, since the lowest states are too close to rank with confidence.", "The gap depends on the order: in r²SCAN and on the same k-points, another state, with a net moment of 2.0 μB per formula unit, has a gap that is 0.28 eV narrower.", "Without a U, the gap in r²SCAN of a compound with moments on an open d shell can be several times too narrow."]}, "run_times": {"this_property": ["HSE06 single point (24 atoms, 36 k-points, spin-polarised): 37 s on 16 vCPUs (AMD EPYC).", "HSE06 DFPT permittivity and Born charges with their ground state (24 atoms, 36 k-points, further k-points of its own for the field's response, spin-polarised): 6.9 min on 32 vCPUs (AMD EPYC).", "Together these used 3.8 vCPU-hours."]}}